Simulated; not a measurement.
{"series": "SiH3SiH2* → SiH3* + SiH2* on Mo₃Si(110)", "what_changes": "the layer that covers the face", "about": "These values are gathered from the members' own records, and the series may have further members that aren't given here. A pair of members is compared in the methods that have both. The methods disagree on it if two put it in opposite orders, each by more than any stated margin, and it's otherwise too close to tell if one is within that margin. Signs are counted likewise. A percentage is null where the mean size is within the margin. Agreement between methods doesn't show that they're right.", "quantities": [{"quantity": "the top above the reactants, in eV", "methods_and_checks": ["Plane-wave PAW DFT. rev-vdW-DF2 made the structures and vibrations, from starts that learned potentials proposed, and r²SCAN+rVV10, optB88-vdW and RPBE are single points on those structures. optB88-vdW is close kin to rev-vdW-DF2, so their agreement shows little. RPBE has no dispersion, so it binds large fragments too weakly, to the slab and to each other. A star marks what is adsorbed. Energies are electronic, with no zero-point energy unless they say so. PET-MAD ran with D3 dispersion. A covered cell keeps its whole layer, and no barrier to getting through that is counted. Against 15 barriers of small molecules on Ru, Rh, Ir and NiAl, derived from measurements (three are those of functionals that match molecular beams, one of them RPBE), the mean absolute error was 0.41 eV (46% of the mean size) in rev-vdW-DF2, 0.50 (55%) in r²SCAN+rVV10, 0.35 (39%) in optB88-vdW and 0.16 (18%) in RPBE. On average rev-vdW-DF2 put the 7 from the gas 0.56 eV (77%) too low, the 5 splittings on the surface 0.29 eV (31%) too low and the 3 recombinations 0.28 eV (22%) too high. In rev-vdW-DF2, 29 differences between them of over 0.2 eV (0.87 on average) were 58% off, and 86% had the right sign. So rev-vdW-DF2 missed our pass mark (0.2 eV and 25%, with differences under 50% off and 85% right in sign). RPBE met it. Trends between faces are barely tested. No measured case had a halogen, a precursor or a large ligand, or was on Mo or a silicide. That check is of clean faces. Among spectators only two values were checked, water's binding among O on Ru and CO's barrier to burning among O on Rh (with 0.44 of a layer, against the measured 0.5), and the mean absolute error was 0.18 eV (20% of the mean size) in rev-vdW-DF2, 0.33 (37%) in r²SCAN+rVV10, 0.18 (21%) in optB88-vdW and 0.27 (30%) in RPBE. These are too few for a pass."], "members": [{"member": "none", "rev-vdW-DF2": 0.4, "r²SCAN+rVV10": 0.42, "optB88-vdW": 0.39, "RPBE": 0.42}, {"member": "Cl*, 6 in the cell, or 4.4 a nm²", "note": "Its own record lists doubts. ", "rev-vdW-DF2": 0.33, "r²SCAN+rVV10": 0.33, "optB88-vdW": 0.31, "RPBE": 0.34}, {"member": "O*, 8 in the cell, or 5.9 a nm²", "note": "Its own record lists doubts. ", "rev-vdW-DF2": 0.39, "r²SCAN+rVV10": 0.4, "optB88-vdW": 0.39, "RPBE": 0.41}, {"member": "Si*, 20 in the cell, or 14.8 a nm²", "note": "Its own record lists doubts. ", "rev-vdW-DF2": 0.97, "r²SCAN+rVV10": 0.95, "optB88-vdW": 1.11, "RPBE": 0.97}], "agreement": {"margin": 0.05, "all methods but RPBE": {"on_each_member's_sign": {"agree": 4, "disagree": 0}, "on_each_pair's_order": {"agree": 5, "disagree": 0, "too_close_to_tell": 1}}, "all methods": {"on_each_member's_sign": {"agree": 4, "disagree": 0}, "on_each_pair's_order": {"agree": 5, "disagree": 0, "too_close_to_tell": 1}}, "r²SCAN+rVV10 against rev-vdW-DF2": {"on_each_member's_sign": {"agree": 4, "disagree": 0}, "on_each_pair's_order": {"agree": 5, "disagree": 0, "too_close_to_tell": 1}, "mean_difference": 0.0025, "mean_absolute_difference_as_percent_of_the_mean_size": 2.4, "mean_absolute_difference_in_changes_between_members_as_percent_of_their_mean_size": 6.7}, "optB88-vdW against rev-vdW-DF2": {"on_each_member's_sign": {"agree": 4, "disagree": 0}, "on_each_pair's_order": {"agree": 5, "disagree": 0, "too_close_to_tell": 1}, "mean_difference": 0.0275, "mean_absolute_difference_as_percent_of_the_mean_size": 8.1, "mean_absolute_difference_in_changes_between_members_as_percent_of_their_mean_size": 25.4}, "RPBE against rev-vdW-DF2": {"on_each_member's_sign": {"agree": 4, "disagree": 0}, "on_each_pair's_order": {"agree": 5, "disagree": 0, "too_close_to_tell": 1}, "mean_difference": 0.0125, "mean_absolute_difference_as_percent_of_the_mean_size": 2.4, "mean_absolute_difference_in_changes_between_members_as_percent_of_their_mean_size": 3.6}}}]}